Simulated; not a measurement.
{"formula": "La6As2Se3S", "space_group": "C2/m", "property": "plasma frequency and Fermi velocity", "method": {"name": "r²SCAN+rVV10", "program": "The DFT code and BoltzTraP2 26.3.1", "known_error": "In our tests on 28 metals, its plasma frequencies missed the measured ones by 13% in the median and were mostly too high, most of all in the magnets Fe and FeSn, at 1.7 and 2.6 times the measured."}, "notes": ["BoltzTraP2 interpolated the bands from 10112 irreducible k-points. The sums over the Fermi surface are at 300 K, without spin–orbit coupling. The plasma frequency is Drude's, unscreened. All electrons are taken to have one mean free path λ, which isn't calculated. Correlations that make electrons heavier are left out."], "values": {"plasma_frequency_eV": 3.64, "rms_fermi_velocity_1e5_m_per_s": 5.81, "resistivity_times_mean_free_path_1e-16_ohm_m2": 22.6, "lowest_plasma_frequency_eV": 3.37, "highest_plasma_frequency_eV": 3.85, "resistivity_times_mean_free_path_along_best_axis_1e-16_ohm_m2": 20.4, "resistivity_times_mean_free_path_along_worst_axis_1e-16_ohm_m2": 25.6}, "structure": {"cell": {"a": 18.774, "b": 4.295, "c": 8.607, "beta": 103.74}, "sites": [["La", "4i", 0.1623, 0, 0.5862], ["La", "4i", 0.1686, 0, 0.0785], ["La", "4i", 0.4987, 0, 0.2606], ["As", "4i", 0.3343, 0, 0.1681], ["Se", "2a", 0, 0, 0], ["Se", "4i", 0.332, 0, 0.666], ["S", "2c", 0, 0, 0.5]], "relaxed_in": "r²SCAN+rVV10", "starting_structure": "a calculated one from the Alexandria database"}, "ground_state": {"method": "r²SCAN+rVV10", "program": "dft", "energy_above_hull_meV_per_atom": 7, "magnetic_order": "none"}, "notes_on_the_results": {"notes": ["The plasma frequency is 3.85 eV along b, 3.68 at 11° from [101] and 3.37 at 23° from c, with a root mean square of 3.64. On their own k-mesh, these sums have 0.42 states per eV and atom at the Fermi level.", "The resistivity times λ is 20.4 × 10⁻¹⁶ Ω m² along b, 22.4 at 18° from the normal to the bc plane and 25.6 at 18° from c, with a harmonic mean of 22.6."]}, "run_times": {"this_property": ["r²SCAN+rVV10 single point with band energies, 19 runs (12 atoms, 135 k-points): from 17 s (bands at 69 k-points) to 93 s (bands at 1,445 k-points) on 16 vCPUs (AMD EPYC), summing to 17 min.", "BoltzTraP2, band interpolation and Boltzmann transport, 4 runs (12 atoms, 6 bands): from 5 s (69 irreducible k-points) to 8 s (1,171 irreducible k-points) on 4 vCPUs (Intel Xeon), summing to 23 s.", "BoltzTraP2, band interpolation and Boltzmann transport, 2 runs (12 atoms, 6 bands): 28 s (3,554 irreducible k-points) and 6.4 min (10,112 irreducible k-points) on 32 vCPUs (AMD EPYC).", "Together these used 8.3 vCPU-hours."]}}